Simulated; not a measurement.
{"material": "amorphous SiO₂/largely crystalline HfO₂ with an oxide layer of 75% Ca and 25% Zr", "family": "dipole layers between amorphous silica and largely crystalline hafnia", "design": {"dopant": "Ca", "codopant": "Zr", "share": 25}, "added_cations_1e14_per_cm2": {"Ca": 5.44, "Zr": 1.81}, "method": "Learned potentials made this structure. NEP89 quenched the two films, and PET-MAD relaxed them, and then, with every mass set to 25 u, melted the middle of the stack at 5000 K, held it at 3200 K for 4.5 ps, cooled it to 1400 K in 9 ps and then to 100 K, and relaxed it. r²SCAN at 500 eV (PAW, Γ point, dipole correction) then relaxed it for up to 12 steps, towards 0.12 eV/Å. Atoms tagged 0 stayed where the potentials put them, and those tagged 2 moved as one body. The undoped stacks' and crystalline oxides' values were calculated beforehand in the DFT code, with the same PAW files. A threshold shift is the vacuum step of a blank, which is the same stack with a layer of HfO₂, less this stack's.", "check_against_measurements": "This method missed its check: for six elements, differences between mean shifts were 0.32 V off, where 0.25 was allowed and predicting no change gives 0.44. That supports a large change's direction, and not its size. The other quantities are unchecked. No measured shift was compared for Ca. No measured shift was compared for Zr.", "limits": "There is no silicon channel, gate metal or fixed charge, and the layer was put at the interface by hand. The potentials have no explicit long-range electrostatics. PET-MAD's energies favour large dipoles more than r²SCAN's do, so it probably exaggerates differences between layers. The slab's free faces can set its gap. The melt's height is fixed by an assumed volume for each oxide, which the added thickness mostly repeats.", "note": "This is one small glass. Its step scatters from glass to glass by 0.6 to 1.2 V, depending on the layer, so only the mean of many is a prediction. A state's shares are as the DFT code divides it among the atoms, and another division would give other shares.", "zero_of_the_shifts": "The blank only adds HfO₂ to HfO₂, which should shift nothing, yet its vacuum step lies 0.26 ± 0.05 V from that of the stack with no layer, for an unknown cause. So the zero of these shifts is unsure by about that much, and those from the blank were mostly more negative than the measured ones.", "threshold_shift_of_all_cells_V": {"mean": -0.646, "standard_error": 0.07, "cells": 127, "mean_from_the_stack_with_no_layer": -0.382}, "r2SCAN": {"vacuum_step_hafnia_less_silica_eV": -1.095, "slab_gap_eV": 4.149, "highest_filled_state_shares": {"Si": 0.0, "O": 0.94, "Hf": 0.03, "Ca": 0.02, "Zr": 0.01}, "lowest_empty_state_shares": {"Si": 0.0, "O": 0.39, "Hf": 0.6, "Ca": 0.0, "Zr": 0.0}, "threshold_shift_V": -0.301, "largest_force_left_eV_per_angstrom": 0.088, "dopants": {"Ca": {"effective_coordination_number": 4.48, "oxygen_bond_angstrom": 2.327, "share_of_its_oxygens_on_Si": 0.55, "share_of_its_oxygens_on_Hf": 0.5}, "Zr": {"effective_coordination_number": 5.42, "oxygen_bond_angstrom": 2.099, "share_of_its_oxygens_on_Si": 0.5, "share_of_its_oxygens_on_Hf": 0.3}}, "Si_O_Si_bridges": 42, "oxygens_on_one_Si": 12, "O_O_bonds": 0}, "structure_from_the_learned_potentials": {"cell_angstrom": [10.5, 10.5, 29.0], "elements": "Si O O Si O O O O O O O O O O Si O O O O Si O Si O Si O O O Si O O Si O Si Si O O O O O Si O O Si Si Si Si Si O O O O O O Si Si O O O Si Si Si Si O O O O O O Si Si O O O O Hf O O Hf Hf O O Hf O O O O O Hf Hf O O Hf Hf O O Hf O O O O O Hf O O O Hf Hf Hf O O Hf O O O Hf O O O O O O O O Hf O Hf Hf Hf Hf O O O O O O O O Hf Hf Hf Hf O O O O Ca O O Ca O Zr Ca Ca Ca O Zr O O O O O Ca", "tags": "100111110011010010000000101011011001100100010100000110010011110011111001221221222221111112221121211121212221121212221122112211212111221212221111111111111111111111", "positions_angstrom": [[5.903, 5.184, 9.969], [6.033, 1.217, 6.451], [3.886, 8.082, 8.766], [2.1, 6.603, 13.179], [0.621, 2.002, 11.878], [3.992, 9.512, 12.707], [0.009, 0.632, 9.59], [6.617, 3.727, 10.143], [4.447, 2.524, 8.177], [1.002, 2.716, 5.414], [5.732, 2.98, 16.007], [7.989, 1.904, 11.479], [8.086, 0.843, 8.136], [1.366, 7.704, 9.844], [3.244, 1.565, 8.707], [6.092, 9.52, 7.983], [1.51, 5.954, 11.792], [9.304, 9.105, 8.185], [6.905, 5.936, 6.179], [1.547, 9.244, 6.017], [5.449, 5.414, 8.43], [9.769, 4.477, 8.646], [0.288, 3.91, 7.546], [2.596, 6.413, 6.14], [6.574, 10.337, 12.493], [10.462, 9.365, 5.738], [8.314, 10.033, 10.479], [6.982, 0.121, 7.153], [1.622, 8.208, 13.146], [4.71, 5.292, 11.017], [2.14, 1.703, 6.028], [8.579, 4.571, 11.687], [8.22, 6.19, 11.609], [4.805, 9.402, 8.954], [7.857, 9.764, 6.084], [9.069, 3.282, 9.461], [4.602, 1.484, 11.703], [8.753, 5.523, 7.956], [1.642, 5.239, 5.542], [4.325, 2.652, 15.324], [5.622, 3.816, 6.278], [9.032, 7.354, 6.122], [8.516, 5.862, 6.392], [8.022, 0.317, 11.883], [4.952, 2.414, 6.626], [1.144, 1.046, 10.708], [9.152, 8.893, 6.55], [4.192, 6.049, 6.121], [2.104, 0.169, 5.476], [2.278, 7.878, 5.435], [9.487, 4.816, 5.531], [2.448, 1.891, 10.087], [1.793, 10.174, 11.336], [5.515, 5.344, 6.794], [2.284, 7.912, 8.518], [5.226, 9.519, 10.51], [2.138, 6.531, 7.696], [2.01, 1.713, 7.665], [9.097, 10.441, 9.113], [2.353, 9.673, 12.788], [0.55, 6.515, 10.606], [8.068, 3.324, 10.741], [3.814, 0.082, 8.544], [1.738, 9.137, 7.621], [0.238, 5.273, 9.66], [9.157, 0.016, 12.997], [7.027, 6.335, 10.46], [3.786, 3.765, 14.263], [5.058, 10.496, 11.856], [0.465, 4.179, 5.956], [3.65, 2.209, 5.679], [7.657, 6.674, 13.013], [7.242, 10.106, 23.52], [1.994, 3.095, 23.537], [7.375, 8.491, 19.429], [1.994, 10.099, 23.525], [4.438, 6.592, 23.586], [1.983, 8.473, 19.443], [5.867, 3.095, 22.046], [9.682, 3.099, 23.583], [7.242, 3.102, 23.513], [0.622, 10.1, 22.054], [9.683, 6.602, 23.577], [1.255, 2.763, 14.976], [3.928, 5.98, 16.318], [10.419, 0.334, 15.555], [3.33, 2.842, 19.322], [4.948, 3.275, 18.13], [7.505, 4.809, 19.496], [1.994, 6.602, 23.536], [4.438, 3.09, 23.581], [0.624, 3.101, 22.062], [2.119, 4.716, 19.43], [6.055, 8.476, 17.816], [10.007, 4.85, 21.768], [4.644, 9.967, 18.412], [2.03, 8.347, 21.574], [0.784, 10.124, 19.865], [6.002, 10.062, 19.955], [0.835, 3.148, 19.879], [7.278, 8.349, 21.569], [2.516, 4.777, 15.685], [10.005, 8.351, 21.762], [1.205, 6.563, 19.853], [2.033, 4.852, 21.581], [8.536, 8.35, 23.151], [3.286, 1.342, 23.159], [7.381, 1.339, 19.39], [3.971, 5.202, 18.915], [7.28, 4.857, 21.564], [2.087, 1.259, 19.381], [4.437, 10.092, 23.584], [8.832, 7.862, 18.307], [9.683, 10.1, 23.576], [8.533, 1.35, 23.148], [7.277, 1.35, 21.562], [9.221, 3.952, 16.468], [6.373, 6.624, 19.843], [10.006, 1.353, 21.764], [4.75, 1.343, 21.762], [3.337, 10.144, 19.908], [6.31, 4.877, 17.852], [4.756, 4.846, 21.771], [3.286, 8.342, 23.159], [6.072, 3.188, 19.884], [5.005, 6.582, 17.878], [8.534, 4.85, 23.151], [10.238, 6.675, 17.557], [5.868, 10.096, 22.051], [0.841, 1.679, 17.759], [9.746, 7.002, 15.71], [0.94, 8.289, 17.739], [2.03, 1.354, 21.574], [4.754, 8.344, 21.768], [9.313, 5.236, 18.78], [7.244, 6.601, 23.53], [8.463, 10.18, 19.554], [0.624, 6.6, 22.059], [5.873, 6.596, 22.056], [3.289, 4.843, 23.164], [9.889, 3.168, 18.116], [8.959, 2.855, 13.985], [3.689, 8.011, 18.504], [3.88, 1.155, 15.046], [3.333, 3.071, 16.66], [3.661, 3.477, 11.95], [9.61, 6.996, 11.225], [8.573, 1.556, 17.71], [5.391, 7.163, 12.328], [8.548, 3.028, 19.677], [10.401, 1.655, 13.769], [9.385, 5.071, 14.516], [9.94, 10.134, 17.869], [7.808, 2.318, 15.786], [1.318, 4.958, 17.485], [1.936, 1.103, 15.928], [3.646, 6.499, 13.374], [5.679, 1.302, 18.116], [1.736, 0.106, 13.932], [1.313, 5.764, 14.355], [2.967, 0.332, 17.575], [10.109, 8.844, 14.393]]}, "structure_after_r2SCAN": {"cell_angstrom": [10.5, 10.5, 29.0], "elements": "Si O O Si O O O O O O O O O O Si O O O O Si O Si O Si O O O Si O O Si O Si Si O O O O O Si O O Si Si Si Si Si O O O O O O Si Si O O O Si Si Si Si O O O O O O Si Si O O O O Hf O O Hf Hf O O Hf O O O O O Hf Hf O O Hf Hf O O Hf O O O O O Hf O O O Hf Hf Hf O O Hf O O O Hf O O O O O O O O Hf O Hf Hf Hf Hf O O O O O O O O Hf Hf Hf Hf O O O O Ca O O Ca O Zr Ca Ca Ca O Zr O O O O O Ca", "tags": "100111110011010010000000101011011001100100010100000110010011110011111001221221222221111112221121211121212221121212221122112211212111221212221111111111111111111111", "positions_angstrom": [[5.872, 5.188, 9.967], [6.033, 1.217, 6.451], [3.886, 8.082, 8.766], [2.03, 6.765, 13.125], [0.558, 2.122, 11.814], [3.925, 9.67, 12.727], [-0.015, 0.671, 9.565], [6.592, 3.736, 10.108], [4.447, 2.524, 8.177], [1.002, 2.716, 5.414], [5.546, 3.262, 15.934], [7.96, 1.931, 11.438], [8.086, 0.843, 8.136], [1.338, 7.736, 9.822], [3.244, 1.565, 8.707], [6.092, 9.52, 7.983], [1.474, 6.032, 11.771], [9.304, 9.105, 8.185], [6.905, 5.936, 6.179], [1.547, 9.244, 6.017], [5.449, 5.414, 8.43], [9.769, 4.477, 8.646], [0.288, 3.91, 7.546], [2.596, 6.413, 6.14], [6.536, 10.388, 12.465], [10.462, 9.365, 5.738], [8.302, 10.042, 10.474], [6.982, 0.121, 7.153], [1.545, 8.354, 13.066], [4.679, 5.292, 11.015], [2.14, 1.703, 6.028], [8.564, 4.608, 11.592], [8.189, 6.212, 11.547], [4.805, 9.402, 8.954], [7.857, 9.764, 6.084], [9.055, 3.268, 9.421], [4.604, 1.55, 11.601], [8.753, 5.523, 7.956], [1.642, 5.239, 5.542], [4.145, 2.908, 15.252], [5.622, 3.816, 6.278], [9.032, 7.354, 6.122], [8.516, 5.862, 6.392], [7.989, 0.352, 11.859], [4.952, 2.414, 6.626], [1.1, 1.141, 10.675], [9.152, 8.893, 6.55], [4.192, 6.049, 6.121], [2.104, 0.169, 5.476], [2.278, 7.878, 5.435], [9.487, 4.816, 5.531], [2.424, 1.956, 10.058], [1.763, 10.297, 11.321], [5.515, 5.344, 6.794], [2.284, 7.912, 8.518], [5.185, 9.516, 10.523], [2.138, 6.531, 7.696], [2.01, 1.713, 7.665], [9.09, 10.446, 9.109], [2.288, 9.816, 12.784], [0.513, 6.55, 10.576], [8.046, 3.342, 10.69], [3.814, 0.082, 8.544], [1.738, 9.137, 7.621], [0.236, 5.279, 9.654], [9.117, 0.108, 12.983], [6.973, 6.364, 10.431], [3.602, 4.002, 14.182], [5.021, 10.559, 11.828], [0.465, 4.179, 5.956], [3.65, 2.209, 5.679], [7.627, 6.66, 12.966], [7.002, 10.437, 23.444], [1.754, 3.426, 23.462], [7.151, 8.809, 19.359], [1.754, 10.431, 23.449], [4.197, 6.923, 23.51], [1.765, 8.806, 19.364], [5.626, 3.426, 21.97], [9.441, 3.43, 23.508], [7.001, 3.434, 23.438], [0.381, 10.432, 21.978], [9.443, 6.934, 23.501], [1.092, 2.986, 14.871], [3.724, 6.232, 16.283], [10.257, 0.62, 15.502], [3.088, 3.181, 19.223], [4.731, 3.594, 18.053], [7.272, 5.121, 19.423], [1.753, 6.934, 23.46], [4.197, 3.421, 23.505], [0.383, 3.433, 21.987], [1.903, 5.023, 19.366], [5.848, 8.792, 17.743], [9.766, 5.181, 21.692], [4.427, 10.277, 18.352], [1.79, 8.679, 21.498], [0.561, 10.454, 19.786], [5.775, 10.379, 19.883], [0.602, 3.464, 19.808], [7.038, 8.681, 21.493], [2.326, 5.027, 15.642], [9.764, 8.682, 21.686], [0.96, 6.893, 19.743], [1.793, 5.184, 21.505], [8.296, 8.682, 23.075], [3.046, 1.674, 23.083], [7.146, 1.655, 19.323], [3.752, 5.533, 18.875], [7.04, 5.189, 21.489], [1.861, 1.585, 19.313], [4.196, 10.424, 23.508], [8.643, 8.175, 18.287], [9.443, 10.432, 23.501], [8.293, 1.681, 23.072], [7.036, 1.682, 21.486], [8.995, 4.192, 16.385], [6.139, 6.944, 19.762], [9.765, 1.685, 21.688], [4.51, 1.675, 21.686], [3.119, 10.473, 19.847], [6.088, 5.193, 17.77], [4.515, 5.178, 21.695], [3.045, 8.673, 23.084], [5.835, 3.521, 19.808], [4.79, 6.896, 17.833], [8.293, 5.181, 23.075], [10.056, 6.985, 17.553], [5.627, 10.427, 21.975], [0.63, 1.99, 17.682], [9.584, 7.238, 15.7], [0.737, 8.639, 17.649], [1.79, 1.686, 21.498], [4.513, 8.675, 21.692], [9.08, 5.524, 18.687], [7.003, 6.933, 23.454], [8.229, 10.502, 19.495], [0.384, 6.932, 21.983], [5.632, 6.928, 21.98], [3.048, 5.175, 23.088], [9.66, 3.461, 18.048], [8.806, 3.045, 13.904], [3.472, 8.336, 18.432], [3.705, 1.41, 14.973], [3.144, 3.319, 16.582], [3.552, 3.5, 11.897], [9.56, 7.033, 11.154], [8.345, 1.85, 17.649], [5.36, 7.179, 12.288], [8.308, 3.342, 19.609], [10.25, 1.857, 13.701], [9.207, 5.325, 14.479], [9.713, 10.451, 17.826], [7.618, 2.559, 15.698], [1.114, 5.232, 17.421], [1.758, 1.359, 15.874], [3.573, 6.688, 13.335], [5.446, 1.624, 18.057], [1.614, 0.204, 13.94], [1.173, 6.022, 14.31], [2.751, 0.633, 17.526], [10.174, 9.066, 14.456]]}, "run_times": ["melt and quench of 2 cells with the learned potential PET-MAD, 64 runs (162 atoms): 1,955 to 5,903 s each on 4 vCPUs (AMD EPYC, Intel Xeon).", "r²SCAN relaxation, 127 runs (162 atoms): 81 to 926 s each on 16 vCPUs (AMD EPYC, Intel Xeon).", "HSE06 single point, 4 runs (162 atoms): 489 to 983 s each on 16 vCPUs (AMD EPYC, Intel Xeon)."]}